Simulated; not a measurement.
{"formula": "BaSb2F12", "space_group": "P-1", "property": "effective masses", "method": {"name": "r²SCAN+rVV10 without spin–orbit coupling or phonons, as the bare bands' conductivity masses, averaged over each edge's carriers at 300 K", "program": "The DFT code and BoltzTraP2 26.3.1", "known_error": "We have no test on bands as narrow as its holes', whose masses depend strongly on the functional, and whose real carriers often hop as small polarons, while in our tests the electrons' masses of 12 semiconductors were 8% off HSE06's."}, "notes": ["A carrier's mass is the harmonic mean over directions.", "The distance to the next band is the least at one k-point, among the states within 0.1 eV of the edge.", "Values are capped at 50 mₑ. A heavier mass is only rough, and the interpolation's noise can make it far too light.", "The remaining notes are on the crystal's structure and ground state.", "The gap of a halide in r²SCAN+rVV10 is typically 25 to 35% too narrow, by our tests."], "structure": {"cell": {"a": 4.916, "b": 4.923, "c": 8.864, "alpha": 101.96, "beta": 91.98, "gamma": 96.95}, "sites": [["Ba", "1a", 0, 0, 0], ["Sb", "2i", 0.4023, 0.3105, 0.7181], ["F", "2i", 0.1253, 0.4637, 0.8501], ["F", "2i", 0.1724, 0.9657, 0.7027], ["F", "2i", 0.2405, 0.4017, 0.547], ["F", "2i", 0.3116, 0.8524, 0.3812], ["F", "2i", 0.3781, 0.336, 0.2176], ["F", "2i", 0.4593, 0.7797, 0.092]], "relaxed_in": "r²SCAN+rVV10", "starting_structure": "a calculated one from the Materials Project"}, "values": {"electron_mass_mₑ": 0.81, "electron_masses_by_direction_mₑ": {"at 6° from [111]": 0.78, "at 11° from [1−10]": 0.81, "at 14° from [11−1]": 0.84}, "electron_mass_within_layers_mₑ": 0.82, "electron_density_of_states_mass_mₑ": 0.79, "effective_density_of_conduction_states_at_300_K_per_cm3": 1.8e+19, "conduction_bottom_at": "Γ", "distance_to_the_next_conduction_band_eV": 0.89, "hole_mass_mₑ": 24, "hole_masses_by_direction_mₑ": {"at 18° from a": 12, "at 22° from the normal to the ac plane": 31, "normal to the ab plane": "over 50"}, "hole_mass_within_layers_mₑ": 18, "hole_density_of_states_mass_mₑ": 23, "effective_density_of_valence_states_at_300_K_per_cm3": 2.8e+21, "valence_top_at": "Γ", "distance_to_the_next_valence_band_eV": 0.0}, "ground_state": {"method": "r²SCAN+rVV10", "program": "dft", "energy_above_hull_meV_per_atom": 0, "magnetic_order": "none"}, "notes_on_the_results": {"notes": ["Holes, whose edge lies at Γ: 12.4 mₑ at 18° from a, 31.2 at 22° from the normal to the ac plane and 92 normal to the ab plane, with a harmonic mean of 24.3. Within the layers the mass runs from 12.4 mₑ at 18° from a to 31.2 at 22° from the normal to the ac plane, with a harmonic mean of 17.8. Their density-of-states mass, with all bands and valleys, is 23.2 mₑ. At the edge's own wavevector, the next band lies 0.08 eV lower. Among the states within 0.1 eV of the edge, that vertical distance falls to zero.", "The remaining notes are on the crystal's structure and ground state.", "The crystal's relaxation began in space group P1 with 15 atoms in the primitive cell, and ended within 0.03 Å of the higher symmetry of space group P-1."]}, "run_times": {"this_property": ["r²SCAN+rVV10 single point with band energies, 5 runs (15 atoms, 48 k-points): from 14 s (bands at 212 k-points) to 31 s (bands at 320 k-points) on 16 vCPUs (AMD EPYC), summing to 1.7 min.", "BoltzTraP2, band interpolation and Boltzmann transport (15 atoms, 9 bands, 617 irreducible k-points): 16 s on 4 vCPUs (AMD EPYC).", "Together these used 29 vCPU-minutes."]}}